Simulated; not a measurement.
{"formula": "PdCr2O6", "space_group": "Pnnm", "property": "effective masses", "method": {"name": "r²SCAN+U without spin–orbit coupling or phonons, as the bare bands' conductivity masses, averaged over each edge's carriers at 300 K", "program": "The DFT code and BoltzTraP2 26.3.1"}, "notes": ["A carrier's mass is the harmonic mean over directions.", "The distance to the next band is the least at one k-point, among the states within 0.1 eV of the edge.", "The moments are held in their order, which a real crystal may have lost at 300 K. Another order, even of nearly the same energy, can halve or double a heavy mass.", "These masses can depend strongly on the U, and with the same U two codes differed by a quarter in one of our tests. Real carriers in such a crystal may hop as small polarons, which are left out.", "Coordinates of k are in the reciprocal axes of the conventional cell.", "The remaining notes are on the crystal's structure and ground state.", "r²SCAN+U can choose the wrong magnetic order, or give one to a crystal that really has none."], "caution": "Some of these results are doubtful; see the notes after them.", "values": {"electron_mass_mₑ": 12, "electron_masses_by_direction_mₑ": {"along a": 7.1, "along b": 16, "along c": 18}, "electron_density_of_states_mass_mₑ": 18, "effective_density_of_conduction_states_at_300_K_per_cm3": 1.9e+21, "conduction_bottom_at": "near k = (0.46, 0, 0.5)", "distance_to_the_next_conduction_band_of_its_spin_eV": 0.0, "hole_mass_mₑ": 4.7, "hole_masses_by_direction_mₑ": {"along b": 4.1, "along a": 4.1, "along c": 6.3}, "hole_density_of_states_mass_mₑ": 4.2, "effective_density_of_valence_states_at_300_K_per_cm3": 2.1e+20, "valence_top_at": "zone-boundary point k = (0, 0, 0.5)", "distance_to_the_next_valence_band_of_its_spin_eV": 0.31}, "structure": {"cell": {"a": 4.496, "b": 5.086, "c": 8.097}, "sites": [["Pd", "2a", 0, 0, 0], ["Cr", "4f", 0, 0.5, 0.1884], ["O", "4g", 0.1988, 0.3447, 0], ["O", "8h", 0.2382, 0.8257, 0.1751]], "relaxed_in": "r²SCAN+U (U = 1 eV on Cr)", "starting_structure": "a calculated one from the Alexandria database"}, "ground_state": {"method": "r²SCAN+U", "program": "dft", "energy_above_hull_meV_per_atom": 54, "magnetic_order": "antiferromagnetic"}, "notes_on_the_results": {"notes": ["HSE06 puts the conduction bottom at Γ, so the electrons' masses may differ from these.", "The gap of these bands, 0.75 eV, is well under HSE06's, 2.14, but HSE06 can overstate the gaps of such compounds, so either may be the nearer.", "The remaining notes are on the crystal's structure and ground state.", "In our tests on oxides of tetravalent or pentavalent Cr, so narrow a gap in r²SCAN with a U was typically a quarter of HSE06's. So it may be several times too narrow, though the only one that we could set against measurement was too wide."], "on_the_method": {"known_error": "We have no test on magnets or on bands as narrow as its electrons' and holes', whose masses depend strongly on the functional and the U, and whose real carriers often hop as small polarons."}}, "run_times": {"this_property": ["r²SCAN+U single point with band energies, 6 runs (18 atoms, 216 k-points, spin-polarised): from 18 s (bands at 1 k-point) to 71 s (bands at 320 k-points) on 16 vCPUs (AMD EPYC), summing to 4.8 min.", "BoltzTraP2, band interpolation and Boltzmann transport (18 atoms, 10 bands, 347 irreducible k-points): 6 s on 4 vCPUs (Intel Xeon).", "Together these used 77 vCPU-minutes."]}}